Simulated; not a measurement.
{"formula": "HfTiO4", "space_group": "P2_12_12", "property": "band gap", "method": {"name": "HSE06, without phonons or spin–orbit coupling, but for the values that name the coupling", "program": "dft"}, "notes": ["The change that spin–orbit coupling makes to the gap is from HSE06 made self-consistent with it."], "structure": {"cell": {"a": 4.707, "b": 5.083, "c": 5.635}, "sites": [["Hf", "2a", 0, 0, 0.0805], ["Ti", "2b", 0, 0.5, 0.4276], ["O", "4c", 0.2192, 0.3393, 0.147], ["O", "4c", 0.2358, 0.8246, 0.3748]], "relaxed_in": "r²SCAN", "starting_structure": "a calculated one from the Materials Project"}, "values": {"band_gap_eV": 4.34, "gap_type": "direct", "valence_top_at": "Γ", "conduction_bottom_at": "Γ", "least_direct_gap_eV": 4.34, "band_gap_with_spin_orbit_eV": 4.34, "least_direct_gap_with_spin_orbit_eV": 4.34}, "measured": ["Measured on HfTiO4 (orthorhombic, Pbcn): optical gap 3.42 eV (nanostructure, nanocrystalline sputtered film, allowed indirect transition, optical transmission)."], "ground_state": {"method": "r²SCAN", "program": "dft", "energy_above_hull_meV_per_atom": 44, "band_gap_eV": 3.1, "band_gap_with_spin_orbit_eV": 3.1, "magnetic_order": "none"}, "notes_on_the_results": {"notes": ["The remaining notes are on the crystal's structure and ground state.", "Another structure of this formula, one from the Materials Project in space group P1, lies 15 meV per atom below the crystal."], "on_the_method": {"known_error": "In our tests on 35 oxides of early transition metals to which it gave over 4 eV, HSE06's gap was always wider than the measured one, mostly an edge of absorption, by 1.0 eV on average."}}, "run_times": {"this_property": ["HSE06 single point with band energies (12 atoms, 54 k-points, bands at 6 k-points): 12 s on 16 vCPUs (AMD EPYC).", "HSE06 single point (12 atoms, 36 k-points): 6 s on 16 vCPUs (AMD EPYC).", "HSE06+SOC single point (12 atoms, 36 k-points): 52 s on 16 vCPUs (Intel Xeon).", "Together these used 19 vCPU-minutes."]}}